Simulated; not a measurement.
{"formula": "Y3FeSe", "space_group": "P2_1/m", "property": "orbital make-up of the electronic states", "method": {"name": "r²SCAN, with Löwdin's projections of the states", "program": "our DFT code", "known_error": "In our tests on 61 crystals, our DFT code and VASP agreed within 0.05 eV on a centre and 1 point on a share nine times in ten, but another choice of orbitals often changes a share by 10 to 60% of itself, and typically moves a centre by 0.1 eV, or by 0.3 for an early metal's d and 0.7 for a metal's p."}, "notes": ["Our DFT code projects the states on free atoms' orbitals, made orthogonal by Löwdin's method, and our own script averages over energy, so counts and shares are approximate.", "A shell's centre is the mean energy of the middle 80% of its filled states, over all its element's atoms, and its marks are the means around their 10% and 90% points. Its count includes its share of the bonds, so a formally empty shell has one too.", "Energies are from the Fermi level, and states are counted down to −12 eV, or −17 for Y 4d and Se 4p. A shell may have gaps between its marks, so its centre is a mean and needn't be a level. Weight in a distant band can pull a mark far out, and the centre too.", "Densities of states are of both spins, and are converged to about 5%, except beside narrow peaks and in dips. Those at the Fermi level are averaged over about 0.1 eV, so beside a steep edge they take in its tail.", "The rest of the states lies in shells that aren't named, such as most elements' outer s, or in no orbital, as between the atoms. Most metals' empty p shells aren't projected on, so their neighbours' counts and shares take in part of that weight.", "The d shell of Y is wide enough to take in part of the neighbours' states, so its weight in the filled states and at the Fermi level can be too high.", "These states are calculated without spin–orbit coupling, which would split Se 4p.", "The remaining notes are on the crystal's structure and ground state.", "r²SCAN can give a metal moments that are too large, or that the real one lacks, and can choose the wrong order."], "structure": {"cell": {"a": 8.433, "b": 3.738, "c": 8.461, "beta": 110.19}, "sites": [["Y", "2e", 0.0787, 0.25, 0.2464], ["Y", "2e", 0.3048, 0.25, 0.9559], ["Y", "2e", 0.6582, 0.25, 0.3876], ["Fe", "2e", 0.071, 0.25, 0.5833], ["Se", "2e", 0.6335, 0.25, 0.736]], "relaxed_in": "r²SCAN", "starting_structure": "a calculated one from the Alexandria database"}, "values": {"filled_shells": {"Y 4d": {"electrons_per_atom": 2.1, "centre_eV": -1.84, "lower_mark_eV": -5.4, "upper_mark_eV": -0.3}, "Fe 3d": {"electrons_per_atom": 6.7, "centre_eV": -2.46, "lower_mark_eV": -3.7, "upper_mark_eV": -0.9}, "Se 4p": {"electrons_per_atom": 4.7, "centre_eV": -4.64, "lower_mark_eV": -5.6, "upper_mark_eV": -2.9}}, "states_at_the_fermi_level_per_eV_per_atom": 0.52, "mean_states_per_eV_per_atom_in_ranges_from_the_fermi_level": {"−1.5 to 0 eV": 0.81, "−0.3 to 0 eV": 0.57, "0 to 0.3 eV": 0.61, "0 to 1.5 eV": 0.96}, "shares_at_the_fermi_level_percent": {"Y 4d": 63, "Fe 3d": 20, "Se 4p": 2, "the rest": 14}, "states_at_the_fermi_level_per_eV_per_atom_of_its_element": {"Y 4d": 0.54, "Fe 3d": 0.52, "Se 4p": 0.056}}, "ground_state": {"method": "r²SCAN", "program": "our DFT code", "energy_above_hull_meV_per_atom": 86, "magnetic_order": "antiferromagnetic"}, "notes_on_the_results": {"notes": ["Within 1.5 eV of the Fermi level the density of states, per eV and atom and averaged over about 0.1 eV, is highest (1.30) at +0.55 eV. Within 1.5 eV of the Fermi level it is lowest (0.47) at −0.10 eV."]}, "run_times": {"this_property": ["Our DFT code, r²SCAN single point with density of states (20 atoms, 150 k-points, 720-point k-mesh for the density of states, spin-polarised): 3.9 min on 16 vCPUs (AMD EPYC)."]}}